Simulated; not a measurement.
{"formula": "K2MgFeCl6", "space_group": "C2/m", "property": "magnetic ground state among collinear orders", "method": {"name": "r²SCAN+U (U = 2.5 eV on Fe)", "program": "dft", "known_error": "On oxides and halides with a U in our tests, it told rightly whether a magnet has a net moment or is an antiferromagnet in 158 of 184, missed measured ordered moments by 0.3 μB on average, and gave an order to 10 of 11 that really have none. Its competing phases and elements may have used any of our builds. Put on one zero, their energies agreed within 0.13 meV per atom in nine of ten, but about one magnetic run in fifty ended in another state."}, "notes": ["The moments are spins alone, and a site's is that within a sphere whose radius is about 0.4 of its atom's shortest bond.", "A label such as Cl3 counts that element's sites, in the structure's order.", "In our tests on five chlorides and bromides, the gap in r²SCAN with a U was up to 1.5 eV too narrow.", "With a U, an order of the d orbitals can distort a crystal far more than it really does."], "caution": "Some of these results are doubtful; see the notes after them.", "structure": {"cell": {"a": 9.686, "b": 10.165, "c": 6.862, "beta": 134.59}, "sites": [["K", "4g", 0, 0.2492, 0], ["Mg", "2c", 0, 0, 0.5], ["Fe", "2d", 0, 0.5, 0.5], ["Cl", "4h", 0, 0.2482, 0.5], ["Cl", "4i", 0.198, 0, 0.9977], ["Cl", "4i", 0.3057, 0, 0.6033]], "relaxed_in": "r²SCAN+U (U = 2.5 eV on Fe)", "starting_structure": "a calculated one from the Alexandria database"}, "values": {"magnetic_order": "antiferromagnetic", "kind_of_order_is_decided_in_this_method": true, "net_moment_μB_per_formula_unit": 0.0, "site_moments_μB": {"Fe": [3.61, -3.61], "Cl3": [0.03, -0.03]}, "list_of_orders": [{"order": "the ground state's order (spins opposed in all of the Fe–Fe pairs at 6.86 Å, all at 6.90 Å, all at 7.02 Å and none at 7.05 Å)", "energy_meV_per_magnetic_atom": -2.5}, {"order": "spins opposed in all of the Fe–Fe pairs at 6.86 Å, all at 6.90 Å, none at 7.02 Å and all at 7.05 Å", "energy_meV_per_magnetic_atom": -2.1}, {"order": "spins opposed in none of the Fe–Fe pairs at 6.86 Å, none at 6.90 Å, all at 7.02 Å and all at 7.05 Å", "energy_meV_per_magnetic_atom": -2.0}, {"order": "spins opposed in all of the Fe–Fe pairs at 6.86 Å, none at 6.90 Å, half at 7.02 Å and half at 7.05 Å", "energy_meV_per_magnetic_atom": -1.7}, {"order": "parallel spins", "energy_meV_per_magnetic_atom": 0}]}, "ground_state": {"method": "r²SCAN+U", "program": "dft", "energy_above_hull_meV_per_atom": 24}, "notes_on_the_results": {"notes": ["By their coarse meshes of k-points, the list's energies can be several meV off.", "The crystal's relaxation began in space group R-3 with 10 atoms in the primitive cell, and didn't keep that symmetry.", "Spins are opposed in all of the Fe–Fe pairs at 6.86 Å and in all at 6.90 Å. With its spins parallel, the net moment is 4.00 μB per formula unit, which counts the spin outside the spheres too.", "This is the lowest state found from seven collinear starts. The list's distances and energies, per Fe, are from rougher runs with fewer k-points, on the structure relaxed from parallel spins. With the two compared states relaxed and with the full k-points, this state lies 2.5 meV per Fe below parallel spins. The list leaves out further states, from −1.7 up.", "The electrons with a U may settle in several states, and this is the lowest that a search found in this cell. The orbitals with a U have less symmetry than the starting structure, and the atoms were free to follow. A run that starts from free atoms' orbitals, with high parallel spins, ends instead in a metal. That lies 78 meV per atom above the lowest state that a search of the orbitals finds, with both on a starting guess that a learned potential had relaxed and DFT hadn't."]}}